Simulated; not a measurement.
{"material": "amorphous SiO₂/largely crystalline HfO₂ with an oxide layer of Y, at 10.9×10¹⁴ cations/cm²", "family": "thinner and thicker dipole layers between amorphous silica and largely crystalline hafnia", "design": {"dopant": "Y", "codopant": null, "share": 50, "cations": 12}, "added_cations_1e14_per_cm2": {"Y": 10.88}, "method": "Learned potentials made this structure. NEP89 quenched the two films, and PET-MAD relaxed them, and then, with every mass set to 25 u, melted the middle of the stack at 5000 K, held it at 3200 K for 4.5 ps, cooled it to 1400 K in 9 ps and then to 100 K, and relaxed it. r²SCAN at 500 eV (PAW, Γ point, dipole correction) then relaxed it for up to 12 steps, towards 0.12 eV/Å. Atoms tagged 0 stayed where the potentials put them, and those tagged 2 moved as one body. The undoped stacks' and crystalline oxides' values were calculated beforehand in the DFT code, with the same PAW files. A threshold shift is the vacuum step of a blank, which is the same stack with a layer of HfO₂, less this stack's. The blank's layer has as many cations as this one. What HSE06 adds to the blank is taken from a blank with eight. No cell was tested for whether bonds still join the silica to the hafnia.", "check_against_measurements": "At this dose the method failed its check. With La, Al and Y, mean shifts from the blank were 0.37 V off, where predicting no shift gives 0.29, though the three came out in the measured order. From the stack with no layer, which wasn't the check's zero, they were 0.20 V off. The measured values were interpolated or scaled from other doses, and the other elements and quantities are unchecked at this one. Measured with Y alone, in other stacks: −0.14 V for 0.1 nm of its oxide, and −0.22 V for 0.7 nm (Zheng et al., IEEE Transactions on Electron Devices, 2022).", "limits": "There is no silicon channel, gate metal or fixed charge, and the layer was put at the interface by hand. The potentials have no explicit long-range electrostatics. PET-MAD's energies favour large dipoles more than r²SCAN's do, so it probably exaggerates differences between layers. The slab's free faces can set its gap. The melt's height is fixed by an assumed volume for each oxide, which the added thickness mostly repeats.", "note": "This is one small glass. Its step scatters from glass to glass by 0.6 to 1.2 V, depending on the layer, so only the mean of many is a prediction. A state's shares are as the DFT code divides it among the atoms, and another division would give other shares.", "zero_of_the_shifts": "The blank only adds HfO₂ to HfO₂, which should shift nothing, yet its vacuum step lies 0.41 ± 0.05 V from that of the stack with no layer, for an unknown cause. So the zero of these shifts is unsure by about that much, and those from the blank were mostly more negative than the measured ones.", "threshold_shift_of_all_cells_V": {"mean": -0.667, "standard_error": 0.079, "cells": 128, "mean_from_the_stack_with_no_layer": -0.257}, "r2SCAN": {"vacuum_step_hafnia_less_silica_eV": -0.745, "slab_gap_eV": 4.24, "highest_filled_state_shares": {"O": 0.95, "Si": 0.0, "Hf": 0.01, "Y": 0.04}, "lowest_empty_state_shares": {"O": 0.6, "Si": 0.05, "Hf": 0.03, "Y": 0.32}, "threshold_shift_V": -0.312, "largest_force_left_eV_per_angstrom": 0.268, "dopants": {"Y": {"effective_coordination_number": 5.05, "oxygen_bond_angstrom": 2.261, "share_of_its_oxygens_on_Si": 0.46, "share_of_its_oxygens_on_Hf": 0.56}}, "Si_O_Si_bridges": 39, "oxygens_on_one_Si": 18, "O_O_bonds": 0}, "structure_from_the_learned_potentials": {"cell_angstrom": [10.5, 10.5, 31.0], "elements": "O Si O O Si O O O Si O O O Si Si O O Si O O Si Si Si O O O O O O O Si Si O O Si O Si Si O Si O O O O O O O Si O O Si O Si O Si O Si O O O Si O O O Si O O Si Si O O O O O O Hf O O Hf O Hf O Hf O O Hf O O O O O O Hf O O Hf Hf O O Hf O Hf O O O O O O Hf Hf Hf O Hf O Hf Hf O Hf O O O O Hf O O O Hf Hf O O Hf O O O Hf O O Hf O O O Hf O O O O Y Y O Y Y O O O O O Y O Y Y O O Y Y O Y O O O O Y O O Y O", "tags": "111010011110011110000000011011011100110100001000111110100110100100001011222122221211212122112121111122112111112221121122112212211222121112221221111111111111111111111111111111", "positions_angstrom": [[10.481, 8.351, 12.657], [7.38, 8.946, 15.615], [5.985, 6.182, 9.317], [5.727, 4.44, 7.559], [4.477, 7.192, 12.164], [9.86, 3.636, 6.159], [4.069, 10.345, 7.898], [7.824, 7.868, 10.84], [1.861, 2.561, 13.55], [6.957, 3.916, 9.972], [3.379, 5.961, 12.443], [3.89, 1.062, 5.555], [5.192, 7.603, 6.343], [5.777, 1.616, 11.375], [0.778, 4.97, 10.353], [3.131, 5.862, 9.383], [1.542, 6.171, 9.561], [2.062, 2.992, 5.908], [9.553, 6.292, 6.317], [6.739, 4.906, 8.716], [4.602, 10.347, 6.352], [10.162, 10.208, 6.785], [0.714, 2.523, 8.095], [4.682, 3.587, 5.471], [3.867, 2.398, 7.814], [8.355, 7.872, 14.816], [0.884, 1.751, 14.517], [0.279, 1.008, 5.988], [8.899, 2.252, 9.383], [8.516, 8.652, 9.638], [3.622, 2.554, 6.194], [1.198, 7.491, 10.479], [5.082, 2.921, 11.985], [6.007, 4.622, 16.127], [6.201, 0.14, 6.52], [4.479, 6.776, 9.187], [0.456, 8.796, 11.183], [2.531, 1.414, 12.516], [4.22, 1.172, 8.84], [3.049, 1.091, 9.934], [7.399, 4.626, 5.583], [4.439, 8.884, 5.645], [8.222, 4.952, 8.03], [5.248, 6.187, 5.548], [5.554, 1.383, 9.743], [1.017, 6.368, 8.024], [5.783, 4.693, 5.966], [9.318, 7.638, 8.653], [10.24, 5.803, 12.758], [0.085, 4.561, 11.777], [1.703, 9.809, 11.314], [1.98, 0.874, 11.084], [0.596, 1.54, 10.542], [8.778, 4.847, 6.483], [3.744, 8.294, 13.173], [7.301, 9.563, 7.023], [8.658, 9.953, 6.244], [1.067, 3.567, 12.545], [1.7, 7.588, 15.457], [10.303, 7.266, 7.408], [7.438, 1.954, 11.621], [10.142, 0.188, 8.339], [4.367, 7.405, 7.714], [8.137, 3.004, 10.579], [7.586, 9.566, 8.625], [0.325, 8.695, 6.755], [10.347, 1.604, 9.106], [0.586, 2.57, 6.48], [9.125, 3.89, 11.498], [6.732, 8.081, 6.62], [9.72, 9.466, 10.409], [4.434, 7.672, 10.581], [8.739, 9.444, 23.515], [5.24, 6.722, 23.714], [1.74, 8.196, 25.1], [6.926, 8.079, 21.556], [3.481, 1.8, 25.523], [10.486, 0.359, 23.993], [5.233, 4.192, 23.517], [10.486, 5.608, 24.0], [8.498, 10.42, 19.707], [5.242, 8.195, 25.104], [1.821, 2.628, 19.838], [3.526, 8.059, 21.626], [6.987, 0.358, 24.001], [1.914, 0.013, 19.825], [6.985, 1.797, 25.529], [6.953, 0.139, 21.798], [10.49, 9.491, 25.467], [1.737, 6.721, 23.712], [4.941, 5.762, 15.557], [8.775, 4.013, 21.451], [1.736, 1.472, 23.708], [5.144, 0.057, 19.899], [8.734, 2.944, 25.104], [1.887, 9.283, 21.39], [5.096, 5.242, 19.884], [3.312, 6.402, 17.994], [6.831, 1.257, 19.943], [1.821, 5.157, 19.776], [1.734, 2.943, 25.101], [6.993, 9.491, 25.477], [3.433, 5.342, 21.838], [1.515, 7.722, 20.15], [3.489, 7.052, 25.523], [8.806, 2.168, 18.773], [5.191, 2.561, 19.793], [5.261, 3.93, 21.358], [0.043, 6.375, 19.803], [3.52, 6.625, 20.08], [10.486, 1.797, 25.525], [3.487, 5.608, 23.998], [8.738, 6.722, 23.713], [3.486, 1.4, 20.145], [1.751, 3.924, 21.42], [8.736, 1.474, 23.711], [8.497, 0.606, 17.251], [3.48, 0.107, 21.872], [3.492, 9.494, 25.475], [10.491, 7.049, 25.528], [10.47, 10.218, 21.746], [8.556, 9.273, 21.38], [5.245, 9.442, 23.518], [5.237, 1.47, 23.715], [7.016, 5.29, 21.824], [8.74, 8.195, 25.101], [6.986, 5.607, 24.002], [0.021, 5.391, 21.795], [3.026, 3.356, 14.314], [3.486, 0.358, 23.998], [6.977, 4.24, 25.478], [1.743, 9.443, 23.514], [10.25, 6.403, 17.809], [5.234, 2.946, 25.103], [3.513, 2.806, 21.675], [5.766, 8.815, 15.447], [5.22, 9.152, 21.341], [8.728, 4.194, 23.52], [6.991, 7.048, 25.529], [1.734, 4.192, 23.518], [4.892, 1.482, 16.794], [10.479, 4.24, 25.474], [3.482, 4.243, 25.475], [6.53, 0.929, 17.818], [8.052, 8.918, 17.128], [9.185, 3.998, 17.532], [4.717, 4.434, 13.419], [5.577, 0.291, 12.24], [4.438, 10.28, 13.957], [3.871, 7.483, 16.27], [8.883, 4.958, 19.667], [5.912, 6.599, 12.672], [0.876, 3.335, 17.208], [7.19, 2.787, 21.262], [10.434, 10.353, 17.222], [2.715, 4.062, 17.992], [3.445, 0.197, 15.917], [1.64, 7.076, 13.368], [1.497, 1.264, 16.487], [9.12, 7.678, 20.297], [5.149, 7.828, 19.698], [8.238, 7.07, 12.731], [7.521, 1.978, 14.276], [7.906, 10.474, 15.229], [10.166, 8.104, 16.535], [7.21, 5.039, 17.113], [3.261, 1.82, 17.963], [10.366, 2.778, 21.492], [5.598, 1.422, 14.928], [6.967, 6.553, 19.948], [8.644, 2.292, 16.123], [4.963, 3.52, 16.822], [0.026, 1.215, 19.965], [6.602, 3.998, 14.694]]}, "structure_after_r2SCAN": {"cell_angstrom": [10.5, 10.5, 31.0], "elements": "O Si O O Si O O O Si O O O Si Si O O Si O O Si Si Si O O O O O O O Si Si O O Si O Si Si O Si O O O O O O O Si O O Si O Si O Si O Si O O O Si O O O Si O O Si Si O O O O O O Hf O O Hf O Hf O Hf O O Hf O O O O O O Hf O O Hf Hf O O Hf O Hf O O O O O O Hf Hf Hf O Hf O Hf Hf O Hf O O O O Hf O O O Hf Hf O O Hf O O O Hf O O Hf O O O Hf O O O O Y Y O Y Y O O O O O Y O Y Y O O Y Y O Y O O O O Y O O Y O", "tags": "111010011110011110000000011011011100110100001000111110100110100100001011222122221211212122112121111122112111112221121122112212211222121112221221111111111111111111111111111111", "positions_angstrom": [[10.833, 8.574, 12.707], [7.116, 8.66, 15.117], [5.991, 6.184, 9.322], [5.727, 4.44, 7.559], [4.24, 6.981, 12.057], [9.86, 3.636, 6.159], [4.069, 10.345, 7.898], [7.751, 7.808, 10.774], [1.571, 2.443, 13.52], [6.869, 3.86, 9.928], [3.126, 5.772, 12.27], [3.89, 1.062, 5.555], [5.192, 7.603, 6.343], [5.795, 1.488, 11.275], [0.788, 4.92, 10.328], [3.141, 5.828, 9.343], [1.553, 6.144, 9.553], [2.062, 2.992, 5.908], [9.553, 6.292, 6.317], [6.739, 4.906, 8.716], [4.602, 10.347, 6.352], [10.162, 10.208, 6.785], [0.714, 2.523, 8.095], [4.682, 3.587, 5.471], [3.867, 2.398, 7.814], [8.074, 7.578, 14.338], [0.687, 1.353, 14.248], [0.279, 1.008, 5.988], [8.898, 2.277, 9.317], [8.518, 8.638, 9.648], [3.622, 2.554, 6.194], [1.196, 7.455, 10.468], [5.141, 2.772, 11.973], [5.643, 4.558, 15.907], [6.201, 0.14, 6.52], [4.479, 6.776, 9.187], [0.563, 8.824, 11.158], [2.479, 1.527, 12.45], [4.22, 1.172, 8.84], [3.099, 1.288, 9.956], [7.399, 4.626, 5.583], [4.439, 8.884, 5.645], [8.222, 4.952, 8.03], [5.248, 6.187, 5.548], [5.599, 1.282, 9.667], [1.017, 6.368, 8.024], [5.783, 4.693, 5.966], [9.318, 7.638, 8.653], [10.131, 5.88, 12.611], [-0.011, 4.592, 11.71], [1.813, 9.857, 11.009], [1.978, 0.945, 11.023], [0.56, 1.579, 10.547], [8.778, 4.847, 6.483], [3.542, 8.092, 13.027], [7.301, 9.563, 7.023], [8.658, 9.953, 6.244], [0.77, 3.512, 12.597], [1.465, 7.602, 15.44], [10.303, 7.266, 7.408], [7.459, 1.864, 11.488], [10.142, 0.188, 8.339], [4.367, 7.405, 7.714], [8.094, 2.988, 10.499], [7.586, 9.566, 8.625], [0.325, 8.695, 6.755], [10.347, 1.604, 9.106], [0.586, 2.57, 6.48], [8.973, 4.033, 11.375], [6.732, 8.081, 6.62], [9.725, 9.402, 10.459], [4.357, 7.651, 10.559], [8.264, 8.853, 22.821], [4.764, 6.13, 23.02], [1.265, 7.604, 24.406], [6.406, 7.521, 20.678], [3.006, 1.208, 24.83], [10.011, -0.232, 23.3], [4.757, 3.6, 22.823], [10.011, 5.016, 23.307], [8.029, 9.912, 19.109], [4.766, 7.603, 24.41], [1.258, 1.91, 19.361], [3.106, 7.501, 20.909], [6.512, -0.234, 23.307], [1.55, -0.606, 19.071], [6.51, 1.206, 24.835], [6.449, -0.462, 21.139], [10.014, 8.899, 24.773], [1.262, 6.129, 23.018], [4.57, 5.679, 15.352], [8.282, 3.419, 20.782], [1.261, 0.88, 23.014], [4.67, -0.442, 19.18], [8.258, 2.352, 24.411], [1.446, 8.739, 20.69], [4.637, 4.766, 19.231], [2.682, 5.959, 17.428], [6.398, 0.725, 19.387], [1.357, 4.538, 19.101], [1.258, 2.352, 24.407], [6.517, 8.899, 24.783], [2.952, 4.772, 21.17], [1.032, 7.15, 19.542], [3.014, 6.46, 24.83], [8.339, 1.754, 18.3], [4.781, 2.036, 19.076], [4.812, 3.421, 20.675], [-0.395, 5.78, 19.216], [3.008, 6.036, 19.444], [10.01, 1.205, 24.831], [3.012, 5.017, 23.305], [8.263, 6.13, 23.019], [3.017, 0.91, 19.511], [1.256, 3.326, 20.749], [8.261, 0.883, 23.018], [8.126, 0.299, 16.734], [3.021, -0.444, 21.183], [3.016, 8.902, 24.781], [10.015, 6.457, 24.834], [10.022, 9.606, 21.049], [8.082, 8.675, 20.686], [4.769, 8.85, 22.825], [4.762, 0.879, 23.021], [6.549, 4.744, 21.125], [8.265, 7.603, 24.408], [6.511, 5.015, 23.308], [-0.45, 4.816, 21.131], [2.575, 3.324, 14.451], [3.011, -0.234, 23.304], [6.502, 3.648, 24.784], [1.268, 8.851, 22.82], [9.883, 5.83, 17.193], [4.758, 2.354, 24.409], [3.094, 2.275, 21.001], [5.51, 8.528, 15.027], [4.743, 8.617, 20.576], [8.252, 3.602, 22.826], [6.516, 6.456, 24.835], [1.258, 3.601, 22.824], [4.559, 1.317, 16.558], [10.004, 3.648, 24.78], [3.007, 3.651, 24.781], [6.193, 0.48, 17.288], [7.78, 8.626, 16.616], [8.845, 3.62, 17.001], [4.404, 4.258, 13.318], [5.644, 0.196, 12.2], [4.266, 10.028, 13.787], [3.692, 7.524, 16.388], [8.43, 4.46, 19.062], [5.632, 6.259, 12.492], [0.387, 2.86, 16.688], [6.662, 2.227, 20.718], [10.042, 10.063, 16.968], [2.27, 3.876, 16.916], [3.306, -0.274, 15.798], [1.518, 7.002, 13.385], [1.209, 0.765, 16.216], [8.699, 7.165, 19.55], [4.55, 7.375, 18.729], [7.852, 6.592, 12.444], [7.02, 1.79, 13.908], [7.52, 10.21, 14.712], [9.891, 7.774, 16.29], [6.772, 5.008, 16.965], [2.79, 1.704, 17.436], [9.841, 2.202, 20.899], [5.094, 1.381, 14.667], [6.519, 5.964, 19.1], [8.229, 2.012, 15.647], [4.662, 3.371, 16.504], [-0.453, 0.612, 19.34], [6.324, 3.95, 14.507]]}, "run_times": ["melt and quench of 2 cells with the learned potential PET-MAD, 64 runs (174 atoms): 2,222 to 5,512 s each on 4 vCPUs (AMD EPYC, Intel Xeon).", "r²SCAN relaxation, 128 runs (174 atoms): 111 to 937 s each on 16 vCPUs (AMD EPYC, Intel Xeon).", "HSE06 single point, 4 runs (174 atoms): 446 to 554 s each on 16 vCPUs (AMD EPYC)."]}